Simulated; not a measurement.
{"material": "amorphous B₅₀Y₂₈Mg₂₂ oxide", "family": "silicate glasses and oxynitrides", "design": {"base": "B", "second": "Mg", "second_percent": 22, "third": "Y", "third_percent": 28, "fourth": null, "fourth_percent": 0, "nitrogen": 0}, "nominal_atomic_percent": {"B": 20.92, "Mg": 9.21, "O": 58.16, "Y": 11.72}, "method": "One cell of this glass, which learned potentials quenched from the melt and DFT then relaxed. One cell's values scatter about the glass's. Springs kept the hot anions from pairing. So fast a quench leaves more disorder than a real glass has, and the composition may really crystallise or unmix. VASP then calculated the cells in r²SCAN+rVV10 at one k-point, without spin. A cell counts as relaxed if no force is over 0.15 eV/Å. A learned potential proposes how the ions follow a strain or a field, and directions in which it slides are pinned. That can leave one cell's modulus a fifth too high. The moduli are Voigt's averages, an upper bound. Neighbours are counted within 1.32 times the cation's usual distance to its three nearest anions, and their means are over the cations. The mean bond length averages each kind of bond's median. The formation energy is from the elements' crystals and molecules, whose runs had their own cutoff and k-meshes, with no correction. The electrons' responses are plain r²SCAN's. The spectrum is of independent electrons on a finer mesh, with the empty bands raised by HSE06's shift. Tauc's line is fitted where α is 30,000 to 200,000 per cm, and no gap is given where it ends well below the cells' lowest transitions. The index is at 633 nm, from ε∞ in a finite field, with that spectrum's dispersion.", "check_against_measurements": {"summary": "Against measurements on dense films and bulk glasses of oxides and oxynitrides, this method's mean error, and its root-mean-square error in a change, were: density 1% low and 5% (45 cases); Young's modulus 18% low and 21% (29 cases); index 1% high and 3% (34 cases); dielectric constant κ 3% low and 37% (76 cases); Tauc gap 13% low and 23% (31 cases, and 1 with no value). Over amorphous materials of all sorts, they were 1% high and 2% for 50 bond lengths, and 1% high and 13% for 53 coordination numbers. No formation energy or thermal conductivity was compared.", "properties": {"density": {"bar": "met", "least_change_taken_as_resolved": "12%"}, "Young's modulus": {"bar": "missed, with an error in a change of 21% (23% among films), against a bar of 11% and 64% for predicting no change", "least_change_taken_as_resolved": "26%"}, "refractive index": {"bar": "missed, with an error in a change of 4.1% among films, against a bar of 3.5% and 19% for predicting no change", "least_change_taken_as_resolved": "7%"}, "dielectric constant κ": {"bar": "missed, with an error in a change of 37% (45% among films), against a bar of 15% and 90% for predicting no change", "least_change_taken_as_resolved": "57%"}, "Tauc gap": {"bar": "missed, with an error in a change of 23%, against a bar of 9% and 39% for predicting no change", "least_change_taken_as_resolved": "26%"}, "mean bond length": {"bar": "missed, with an error in a change of 2.7% among films, against a bar of 2% and 22% for predicting no change", "least_change_taken_as_resolved": "4%"}, "mean coordination number": {"bar": "missed, with an error in a change of 13% (15% among films), against a bar of 10% and 69% for predicting no change", "least_change_taken_as_resolved": "17%"}}}, "atoms_in_the_cell": {"B": 21, "Mg": 9, "O": 57, "Y": 11}, "density_g_per_cm3": 3.481, "youngs_modulus_gpa": 90.279, "mean_coordination": 4.659, "mean_bond_length_angstrom": 1.946, "formation_energy_ev_per_atom": -3.05, "bulk_modulus_gpa": 78.601, "shear_modulus_gpa": 34.495, "failures": [], "structure_from_the_learned_potential": {"cubic_cell_side_angstrom": 10.393, "positions_angstrom": {"B": [[0.232, 2.299, 4.151], [3.029, 3.012, 6.391], [8.327, 4.463, 1.29], [6.463, 2.371, 3.266], [0.174, 5.603, 8.722], [9.234, 7.795, 5.233], [1.362, 6.787, 0.152], [7.148, 5.128, 9.8], [7.08, 4.688, 4.339], [2.705, 5.364, 4.372], [6.148, 1.445, 9.062], [3.221, 9.037, 5.56], [3.47, 3.666, 0.839], [8.005, 3.318, 6.254], [0.269, 10.189, 9.295], [7.445, 9.643, 4.36], [3.263, 9.588, 2.432], [4.462, 10.16, 8.273], [9.713, 9.293, 0.934], [5.279, 8.844, 1.061], [9.063, 9.199, 7.25]], "Mg": [[1.31, 1.185, 1.136], [6.15, 2.727, 0.723], [8.604, 0.918, 5.72], [7.508, 9.705, 9.318], [7.379, 10.109, 2.034], [0.413, 4.31, 6.221], [2.433, 4.229, 8.871], [3.866, 5.662, 6.433], [8.177, 7.148, 2.898]], "O": [[8.004, 7.338, 5.48], [10.347, 3.602, 4.42], [0.409, 9.853, 1.516], [4.163, 3.689, 6.556], [0.149, 1.27, 5.077], [5.28, 2.365, 9.41], [9.125, 3.41, 0.909], [1.124, 6.118, 1.311], [8.817, 5.43, 2.083], [2.837, 5.979, 8.065], [6.878, 1.631, 2.196], [5.836, 0.289, 8.268], [2.269, 2.96, 0.95], [2.403, 4.583, 3.257], [1.92, 9.535, 5.602], [8.746, 8.64, 1.576], [1.065, 9.488, 8.459], [7.635, 4.55, 5.67], [7.213, 2.234, 6.154], [4.301, 9.665, 5.039], [5.339, 2.021, 3.973], [1.949, 5.422, 5.489], [9.882, 7.671, 4.056], [3.386, 7.813, 6.138], [2.568, 0.377, 2.613], [0.661, 2.028, 2.869], [4.459, 9.723, 1.77], [8.589, 10.296, 3.939], [7.149, 3.537, 3.559], [1.9, 3.122, 7.231], [9.213, 3.196, 6.902], [9.881, 8.563, 6.249], [4.26, 8.958, 8.755], [4.505, 3.288, 1.641], [0.443, 4.369, 9.194], [9.549, 9.607, 9.96], [5.596, 6.533, 6.929], [2.92, 2.014, 5.424], [2.52, 7.443, 0.019], [6.673, 5.867, 3.877], [3.605, 0.561, 7.581], [8.188, 8.461, 7.952], [10.198, 5.877, 7.415], [6.365, 9.42, 0.481], [6.905, 9.975, 5.561], [7.039, 4.554, 0.697], [7.897, 4.483, 8.866], [2.678, 8.445, 2.88], [0.545, 1.14, 9.537], [3.541, 4.799, 0.071], [7.454, 1.4, 9.545], [9.275, 0.15, 7.39], [3.899, 6.056, 4.266], [6.843, 8.763, 3.475], [6.615, 6.309, 9.485], [4.999, 7.51, 1.051], [0.457, 6.763, 9.449]], "Y": [[0.367, 4.283, 2.248], [4.472, 6.906, 9.242], [1.449, 0.835, 6.983], [0.585, 9.658, 3.717], [5.211, 1.166, 5.987], [9.231, 2.706, 9.13], [3.281, 2.369, 3.227], [1.505, 7.588, 7.331], [3.289, 6.502, 1.985], [7.669, 6.291, 7.421], [5.587, 7.628, 5.028]]}}, "structure_relaxed_by_dft": {"cubic_cell_side_angstrom": 10.367, "positions_angstrom": {"B": [[0.211, 2.289, 4.116], [3.004, 2.995, 6.375], [8.302, 4.415, 1.309], [6.458, 2.374, 3.262], [0.169, 5.591, 8.727], [9.209, 7.772, 5.237], [1.356, 6.802, 0.171], [7.132, 5.11, 9.798], [7.082, 4.693, 4.324], [2.705, 5.338, 4.365], [6.085, 1.483, 9.018], [3.214, 9.013, 5.535], [3.489, 3.643, 0.829], [7.989, 3.324, 6.246], [0.252, 10.171, 9.27], [7.415, 9.63, 4.335], [3.273, 9.565, 2.431], [4.429, 10.137, 8.252], [9.707, 9.249, 0.919], [5.283, 8.841, 1.047], [9.025, 9.186, 7.245]], "Mg": [[1.339, 1.16, 1.106], [6.148, 2.679, 0.704], [8.567, 0.919, 5.695], [7.469, 9.731, 9.269], [7.397, 10.087, 2.031], [0.399, 4.305, 6.187], [2.432, 4.191, 8.861], [3.859, 5.634, 6.419], [8.166, 7.115, 2.873]], "O": [[7.97, 7.336, 5.486], [10.313, 3.6, 4.381], [0.47, 9.777, 1.462], [4.15, 3.658, 6.544], [0.125, 1.263, 5.054], [5.197, 2.388, 9.373], [9.095, 3.354, 0.926], [1.13, 6.145, 1.345], [8.809, 5.4, 2.074], [2.817, 5.936, 8.049], [6.87, 1.618, 2.199], [5.807, 0.316, 8.232], [2.281, 2.931, 0.932], [2.412, 4.557, 3.245], [1.907, 9.505, 5.565], [8.759, 8.597, 1.592], [1.03, 9.449, 8.432], [7.63, 4.561, 5.659], [7.18, 2.247, 6.157], [4.299, 9.648, 5.021], [5.328, 2.037, 3.969], [1.935, 5.41, 5.477], [9.863, 7.634, 4.06], [3.385, 7.794, 6.133], [2.56, 0.371, 2.628], [0.647, 2.0, 2.836], [4.446, 9.729, 1.732], [8.564, 10.282, 3.897], [7.148, 3.536, 3.553], [1.872, 3.108, 7.214], [9.205, 3.187, 6.882], [9.849, 8.563, 6.245], [4.266, 8.934, 8.746], [4.519, 3.248, 1.634], [0.453, 4.361, 9.218], [9.485, 9.631, 9.941], [5.575, 6.495, 6.922], [2.891, 2.0, 5.403], [2.524, 7.44, 0.013], [6.676, 5.87, 3.847], [3.562, 0.556, 7.56], [8.147, 8.449, 7.949], [10.169, 5.854, 7.411], [6.382, 9.411, 0.476], [6.901, 9.975, 5.545], [7.009, 4.517, 0.715], [7.907, 4.479, 8.867], [2.711, 8.414, 2.896], [0.565, 1.145, 9.505], [3.546, 4.792, 0.08], [7.385, 1.459, 9.536], [9.228, 0.175, 7.391], [3.913, 6.018, 4.27], [6.814, 8.739, 3.456], [6.59, 6.287, 9.479], [5.001, 7.503, 1.055], [0.438, 6.759, 9.45]], "Y": [[0.39, 4.267, 2.206], [4.46, 6.877, 9.215], [1.412, 0.827, 6.947], [0.587, 9.621, 3.68], [5.185, 1.178, 5.967], [9.221, 2.695, 9.112], [3.274, 2.357, 3.22], [1.499, 7.56, 7.314], [3.31, 6.482, 1.984], [7.652, 6.277, 7.421], [5.574, 7.607, 5.02]]}}, "run_times": ["melt and quench on the learned potential PET-MAD-S 1.6 (with VASP's single points, to correct its pressure), 6 runs (98 atoms): 6,324 to 6,522 s each on 4 vCPUs (AMD EPYC).", "r²SCAN+rVV10 relaxation in VASP, 6 runs (98 atoms): 225 to 914 s each on 16 vCPUs (AMD EPYC, Intel Xeon).", "r²SCAN response to a field in VASP, 4 runs (98 atoms): 684 to 1,360 s each on 16 vCPUs (AMD EPYC, Intel Xeon).", "r²SCAN+rVV10 force constants in VASP, 4 runs (98 atoms): 530 to 697 s each on 16 vCPUs (AMD EPYC).", "r²SCAN+rVV10 elastic constants in VASP, 5 runs (98 atoms): 709 to 1,049 s each on 16 vCPUs (AMD EPYC, Intel Xeon).", "HSE06 levels in VASP, 4 runs (98 atoms): 83 to 221 s each on 16 vCPUs (AMD EPYC).", "r²SCAN optical spectrum in VASP, 4 runs (98 atoms): 381 to 600 s each on 16 vCPUs (AMD EPYC, Intel Xeon).", "r²SCAN+rVV10 elastic constants in VASP, with no result: 666 s on 16 vCPUs (Intel Xeon)."]}